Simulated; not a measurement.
{"formula": "PdInTe", "space_group": "F-43m", "property": "optical response and colour of a metal", "method": {"name": "r²SCAN", "program": "dft", "known_error": "In our tests on 21 metals, its reflectance near 633 nm missed the measured one by 4 percentage points in the median, but by 19 to 28 in copper, TiN and AuAl₂, and in an earlier test by 38 in VN."}, "notes": ["The spectrum is that of independent particles, without local fields or spin–orbit coupling. The free electrons' damping isn't calculated, but taken as 0.1 eV. The transitions between bands are smeared by 0.1 eV, and their lifetimes, which would smooth peaks and dips, are left out.", "A reflectance is a flat surface's at normal incidence, and the colour is that of its mirror reflection in daylight. They and ε are means over polarisations. The film is free-standing and has that mean ε, and the sunlight is AM1.5G. The sphere is far smaller than the wavelength, and a value for a range is a mean over photon energy. The dip is the lowest clear local minimum from 390 to 750 nm, and its place is only rough.", "The lowest plasmon is taken as the first energy at which ε₁ rises through zero with an ε₂ under 2, or under 5 if that zero is sharp. The strongest peak of energy loss can lie far higher."], "structure": {"cell": {"a": 6.601}, "sites": [["Pd", "4a", 0, 0, 0], ["In", "4c", 0.25, 0.25, 0.25], ["Te", "4d", 0.75, 0.75, 0.75]], "relaxed_in": "r²SCAN", "starting_structure": "a calculated one from the Alexandria database"}, "values": {"unscreened_plasma_energy_of_free_electrons_eV": 4.67, "lowest_plasmon_eV": 1.06, "interband_onset_eV": null, "width_of_clear_window_above_plasmon_eV": 0.0, "reflectance_percent": {"450 nm": 55, "550 nm": 53, "633 nm": 45, "650 nm": 43}, "permittivity_at_633_nm": {"ε1": 21, "ε2": 12}, "dip_in_reflectance": {"wavelength_nm": 400, "reflectance_percent": 44}, "interband_ε2": {"0.5 eV": 0.11, "0.75 eV": 0.7, "1 eV": 1.4, "1.25 eV": 2.9, "1.5 eV": 6.2, "2 eV": 14, "3 eV": 14, "5 eV": 8.5}, "colour_CIELAB": {"L*": 77, "a*": -4, "b*": -1, "C*": 5}, "sunlight_absorbed_by_an_opaque_piece_percent": 52, "daylight_through_a_10_nm_film_percent": 17, "absorption_of_a_small_sphere_in_water_um2_per_um3": {"400 to 700 nm": 10, "700 to 1350 nm": 7.9}, "mean_interband_ε2_from_800_to_2500_nm": 2.2}, "ground_state": {"method": "r²SCAN", "program": "dft", "energy_above_hull_meV_per_atom": 140, "magnetic_order": "none"}, "notes_on_the_results": {"notes": ["With the transitions between bands, the lowest plasmon lies at 1.06 eV, where the mean ε₁ rises through zero and ε₂, with the free electrons' part, is 3.4. With such a loss a zero counts only if its width is under a fifth of its energy, and this one's width is 0.16 eV, which depends on the assumed damping.", "Up to 8 eV, the mean ε₂ of the transitions between bands has local peaks of 25 at 2.4 eV, 19 at 3.5 eV and 5.3 at 7.1 eV. It is already over 1 at 0.3 eV, the lowest energy that is looked at, so no onset is given. But it falls under 1 higher up. Counting only energies below 5 eV, it stays there longest from 0.36 eV, and that stretch ends at 0.85 eV. It is over 1 at the plasmon, so no clear window, in which it would stay under 1, opens there.", "Between 0.5 and 5 eV, a small sphere of it in water absorbs with its most prominent peak at 0.99 eV, where its cross-section for each volume is 29 μm² per μm³ and ε is −3.3 + 3.6i. By 5 eV that cross-section has risen further, to 63. The sphere's plasmon needs ε₁ near −3.5 and a small ε₂."]}, "run_times": {"this_property": ["r²SCAN single point with independent-particle optics (3 atoms, 9×9×9 k-mesh, 50 bands, k·p interpolation between the k-points): 24 s on 4 vCPUs (Intel Xeon)."]}}